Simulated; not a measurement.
{"formula": "Sr2Au3Zn4Al", "space_group": "P-4m2", "property": "orbital make-up of the electronic states", "method": {"name": "r²SCAN, with Löwdin's projections of the states", "program": "our DFT code", "known_error": "In our tests on 61 crystals, our DFT code and VASP agreed within 0.05 eV on a centre and 1 point on a share nine times in ten, but another choice of orbitals often changes a share by 10 to 60% of itself, and typically moves a centre by 0.1 eV, or by 0.3 for an early metal's d and 0.7 for a metal's p."}, "notes": ["Our DFT code projects the states on free atoms' orbitals, made orthogonal by Löwdin's method, and our own script averages over energy, so counts and shares are approximate.", "A shell's centre is the mean energy of the middle 80% of its filled states, over all its element's atoms, and its marks are the means around their 10% and 90% points. Its count includes its share of the bonds, so a formally empty shell has one too.", "In our tests against measurement (in arXiv:1505.05245 and arXiv:2007.11150), r²SCAN put the d states of Zn and Cd 1.6 to 3.2 eV too high.", "Energies are from the Fermi level, and states are counted down to −12 eV, or −17 for Zn 3d and Al 3p. A shell may have gaps between its marks, so its centre is a mean and needn't be a level. Weight in a distant band can pull a mark far out, and the centre too.", "Densities of states are of both spins, and are converged to about 5%, except beside narrow peaks and in dips. Those at the Fermi level are averaged over about 0.1 eV, so beside a steep edge they take in its tail.", "The empty d shell of Sr is projected on for the shares, and not for the counts.", "The d shell of Sr is wide enough to take in part of the neighbours' states, so its weight at the Fermi level can be too high.", "These states are calculated without spin–orbit coupling, which would split Au 5d."], "caution": "Some of these results are doubtful; see the notes after them.", "values": {"filled_shells": {"Au 5d": {"electrons_per_atom": 9.8, "centre_eV": -4.91, "lower_mark_eV": -6.3, "upper_mark_eV": -4.1}, "Zn 3d": {"electrons_per_atom": 10.0, "centre_eV": -7.52, "lower_mark_eV": -7.8, "upper_mark_eV": -6.9}, "Al 3p": {"electrons_per_atom": 3.1, "centre_eV": -2.6, "lower_mark_eV": -6.7, "upper_mark_eV": -0.4}}, "states_at_the_fermi_level_per_eV_per_atom": 0.48, "mean_states_per_eV_per_atom_in_ranges_from_the_fermi_level": {"−1.5 to 0 eV": 0.37, "−0.3 to 0 eV": 0.43, "0 to 0.3 eV": 0.44, "0 to 1.5 eV": 0.41}, "shares_at_the_fermi_level_percent": {"Sr 4d": 32, "Al 3p": 14, "Au 5d": 4, "Zn 3d": 1, "the rest": 49}, "states_at_the_fermi_level_per_eV_per_atom_of_its_element": {"Sr 4d": 0.78, "Au 5d": 0.07, "Zn 3d": 0.007, "Al 3p": 0.66}}, "structure": {"cell": {"a": 4.311, "c": 11.244}, "sites": [["Sr", "2g", 0, 0.5, 0.2503], ["Au", "1a", 0, 0, 0], ["Au", "2g", 0, 0.5, 0.6343], ["Zn", "1c", 0.5, 0.5, 0.5], ["Zn", "1d", 0, 0, 0.5], ["Zn", "2g", 0, 0.5, 0.8668], ["Al", "1b", 0.5, 0.5, 0]], "relaxed_in": "r²SCAN", "starting_structure": "a calculated one from the Alexandria database"}, "ground_state": {"method": "r²SCAN", "program": "our DFT code", "energy_above_hull_meV_per_atom": 39, "magnetic_order": "none"}, "notes_on_the_results": {"notes": ["Within 1.5 eV of the Fermi level the density of states, per eV and atom and averaged over about 0.1 eV, is highest (0.48) at the Fermi level. Within 1.5 eV of the Fermi level it is lowest (0.31) at the upper end of that range.", "The rest of the states lies in shells that aren't named, such as most elements' outer s, or in no orbital, as between the atoms. At the Fermi level it is so large that the named shells are a poor description. Most metals' empty p shells aren't projected on, so their neighbours' counts and shares take in part of that weight."]}, "run_times": {"this_property": ["Our DFT code, r²SCAN single point with density of states, 2 runs (10 atoms, 256 k-points, 1,350-point k-mesh for the density of states): 27 to 28 s each on 16 vCPUs (AMD EPYC).", "Of these, the runs added for the analysis of the shells (methods run: r²SCAN) used 7.5 vCPU-minutes.", "Of these, the runs added for the analysis of the Fermi level (methods run: r²SCAN) used 7.2 vCPU-minutes.", "A calculation may also rest on runs that weren't added for it."]}}